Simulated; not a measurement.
{"formula": "NiMoO4", "space_group": "C2/m", "property": "shifts of the vibrations at Γ with pressure", "method": {"name": "harmonic modes at Γ, from force constants by displacements in r²SCAN+U, in cells with 2% less and more volume, with the shape and atoms relaxed, in the same magnetic order", "program": "The DFT code, with our own scripts for the modes and their slopes", "known_error": "We haven't tested a magnet's slopes against measurement, but in 14 insulators without moments, half of 62 measured slopes, all under 10 cm⁻¹ per GPa, were met within 0.4."}, "notes": ["A Grüneisen parameter is −d ln ν/d ln V, and a slope is that times the frequency over the bulk modulus, both at zero pressure and 0 K.", "In our tests, two codes' Grüneisen parameters differed by up to 0.15 for lines above 170 cm⁻¹, and mostly by up to 0.4 for those from 90 to 150, and none under 90 was compared. For a line near 90 cm⁻¹ that pressure softens fast, they were −5.9 and −4.4.", "Polar modes are taken at their transverse frequencies.", "The cell's angles change too, so the axes' changes needn't add up to the volume's.", "The remaining notes are on the crystal's structure and ground state.", "In our tests on oxides of divalent Mn or Ni, the gap in r²SCAN with a U was mostly too narrow, by up to 1.8 eV.", "r²SCAN+U can choose the wrong magnetic order, or give one to a crystal that really has none."], "caution": "The crystal's structure or ground state is in some doubt; see the notes after the results.", "values": {"highest_mode_slope_cm-1_per_GPa": 5.0, "highest_mode_gruneisen_parameter": 0.69, "least_gruneisen_parameter_of_modes_from_50_cm-1": -0.5, "modes": [{"frequency_cm-1": 95, "symmetry": "Bg", "allowed_in": "Raman", "gruneisen_parameter": -0.5, "slope_cm-1_per_GPa": -0.4, "kinetic_energy_and_motion": "Mo 51%, Ni 33%, O 16%; shifts MoO₄ groups"}, {"frequency_cm-1": 108, "symmetry": "Bu", "allowed_in": "infrared", "gruneisen_parameter": 1.5, "slope_cm-1_per_GPa": 1.2, "kinetic_energy_and_motion": "Mo 49%, O 26%, Ni 25%; shifts MoO₄ groups"}, {"frequency_cm-1": 112, "symmetry": "Bg", "allowed_in": "Raman", "gruneisen_parameter": 0.5, "slope_cm-1_per_GPa": 0.4, "kinetic_energy_and_motion": "Mo 47%, O 27%, Ni 26%"}, {"frequency_cm-1": 118, "symmetry": "Au", "allowed_in": "infrared", "gruneisen_parameter": 2.2, "slope_cm-1_per_GPa": 1.9, "kinetic_energy_and_motion": "Mo 50%, Ni 26%, O 24%; shifts MoO₄ groups"}, {"frequency_cm-1": 139, "symmetry": "Bg", "allowed_in": "Raman", "gruneisen_parameter": -0.2, "slope_cm-1_per_GPa": -0.2, "kinetic_energy_and_motion": "O 72%, Ni 16%; turns MoO₄ groups"}, {"frequency_cm-1": 144, "symmetry": "Ag", "allowed_in": "Raman", "gruneisen_parameter": 0.4, "slope_cm-1_per_GPa": 0.5, "kinetic_energy_and_motion": "Mo 58%, Ni 22%, O 20%; shifts MoO₄ groups"}, {"frequency_cm-1": 146, "symmetry": "Bg", "allowed_in": "Raman", "gruneisen_parameter": -0.1, "slope_cm-1_per_GPa": -0.1, "kinetic_energy_and_motion": "O 66%, Mo 22%"}, {"frequency_cm-1": 156, "symmetry": "Ag", "allowed_in": "Raman", "gruneisen_parameter": 1.0, "slope_cm-1_per_GPa": 1.1, "kinetic_energy_and_motion": "Mo 46%, Ni 40%; shifts MoO₄ groups"}, {"frequency_cm-1": 160, "symmetry": "Bg", "allowed_in": "Raman", "gruneisen_parameter": -0.2, "slope_cm-1_per_GPa": -0.2, "kinetic_energy_and_motion": "O 73%, Mo 22%"}, {"frequency_cm-1": 169, "symmetry": "Ag", "allowed_in": "Raman", "gruneisen_parameter": 1.9, "slope_cm-1_per_GPa": 2.4, "kinetic_energy_and_motion": "Mo 41%, Ni 40%, O 19%"}, {"frequency_cm-1": 176, "symmetry": "Bu", "allowed_in": "infrared", "gruneisen_parameter": 1.09, "slope_cm-1_per_GPa": 1.4, "kinetic_energy_and_motion": "O 77%, Mo 18%"}, {"frequency_cm-1": 179, "symmetry": "Bg", "allowed_in": "Raman", "gruneisen_parameter": 0.62, "slope_cm-1_per_GPa": 0.8, "kinetic_energy_and_motion": "O 54%, Ni 42%"}, {"frequency_cm-1": 185, "symmetry": "Au", "allowed_in": "infrared", "gruneisen_parameter": 0.62, "slope_cm-1_per_GPa": 0.8, "kinetic_energy_and_motion": "O 95%; turns MoO₄ groups"}, {"frequency_cm-1": 193, "symmetry": "Ag", "allowed_in": "Raman", "gruneisen_parameter": 1.2, "slope_cm-1_per_GPa": 1.7, "kinetic_energy_and_motion": "O 81%, Ni 16%; turns MoO₄ groups"}, {"frequency_cm-1": 207, "symmetry": "Au", "allowed_in": "infrared", "gruneisen_parameter": 0.29, "slope_cm-1_per_GPa": 0.4, "kinetic_energy_and_motion": "O 84%, Ni 15%; turns MoO₄ groups"}, {"frequency_cm-1": 210, "symmetry": "Bu", "allowed_in": "infrared", "gruneisen_parameter": 0.71, "slope_cm-1_per_GPa": 1.1, "kinetic_energy_and_motion": "O 59%, Ni 28%"}, {"frequency_cm-1": 219, "symmetry": "Au", "allowed_in": "infrared", "gruneisen_parameter": 0.51, "slope_cm-1_per_GPa": 0.8, "kinetic_energy_and_motion": "O 87%; turns MoO₄ groups"}, {"frequency_cm-1": 220, "symmetry": "Bu", "allowed_in": "infrared", "gruneisen_parameter": 1.18, "slope_cm-1_per_GPa": 1.9, "kinetic_energy_and_motion": "Ni 72%, Mo 21%"}, {"frequency_cm-1": 229, "symmetry": "Bg", "allowed_in": "Raman", "gruneisen_parameter": 2.47, "slope_cm-1_per_GPa": 4.2, "kinetic_energy_and_motion": "O 95%; turns MoO₄ groups"}, {"frequency_cm-1": 229, "symmetry": "Bu", "allowed_in": "infrared", "gruneisen_parameter": 1.29, "slope_cm-1_per_GPa": 2.2, "kinetic_energy_and_motion": "Ni 48%, O 42%"}, {"frequency_cm-1": 233, "symmetry": "Ag", "allowed_in": "Raman", "gruneisen_parameter": 2.25, "slope_cm-1_per_GPa": 3.9, "kinetic_energy_and_motion": "Ni 56%, O 23%, Mo 21%"}, {"frequency_cm-1": 252, "symmetry": "Au", "allowed_in": "infrared", "gruneisen_parameter": 2.31, "slope_cm-1_per_GPa": 4.3, "kinetic_energy_and_motion": "Ni 63%, Mo 20%, O 17%"}, {"frequency_cm-1": 254, "symmetry": "Bg", "allowed_in": "Raman", "gruneisen_parameter": 1.22, "slope_cm-1_per_GPa": 2.3, "kinetic_energy_and_motion": "O 42%, Ni 34%, Mo 24%"}, {"frequency_cm-1": 261, "symmetry": "Bu", "allowed_in": "infrared", "gruneisen_parameter": 1.83, "slope_cm-1_per_GPa": 3.5, "kinetic_energy_and_motion": "Ni 44%, O 40%, Mo 16%"}, {"frequency_cm-1": 263, "symmetry": "Bu", "allowed_in": "infrared", "gruneisen_parameter": 1.83, "slope_cm-1_per_GPa": 3.5, "kinetic_energy_and_motion": "Ni 42%, O 36%, Mo 22%"}, {"frequency_cm-1": 264, "symmetry": "Ag", "allowed_in": "Raman", "gruneisen_parameter": 1.26, "slope_cm-1_per_GPa": 2.4, "kinetic_energy_and_motion": "O 65%, Ni 27%"}, {"frequency_cm-1": 266, "symmetry": "Au", "allowed_in": "infrared", "gruneisen_parameter": 2.53, "slope_cm-1_per_GPa": 5.0, "kinetic_energy_and_motion": "Ni 46%, O 29%, Mo 25%"}, {"frequency_cm-1": 266, "symmetry": "Bg", "allowed_in": "Raman", "gruneisen_parameter": 2.83, "slope_cm-1_per_GPa": 5.5, "kinetic_energy_and_motion": "Ni 67%, O 19%; stretches Ni–O"}, {"frequency_cm-1": 271, "symmetry": "Bg", "allowed_in": "Raman", "gruneisen_parameter": 1.99, "slope_cm-1_per_GPa": 4.0, "kinetic_energy_and_motion": "O 67%, Ni 28%; stretches Ni–O"}, {"frequency_cm-1": 274, "symmetry": "Ag", "allowed_in": "Raman", "gruneisen_parameter": 2.99, "slope_cm-1_per_GPa": 6.0, "kinetic_energy_and_motion": "Ni 65%, Mo 20%, O 15%; stretches Ni–O"}, {"frequency_cm-1": 295, "symmetry": "Bu", "allowed_in": "infrared", "gruneisen_parameter": 2.04, "slope_cm-1_per_GPa": 4.4, "kinetic_energy_and_motion": "Ni 54%, O 26%, Mo 19%; stretches Ni–O"}, {"frequency_cm-1": 316, "symmetry": "Bg", "allowed_in": "Raman", "gruneisen_parameter": 1.24, "slope_cm-1_per_GPa": 2.9, "kinetic_energy_and_motion": "O 37%, Mo 34%, Ni 30%; stretches Ni–O"}, {"frequency_cm-1": 323, "symmetry": "Au", "allowed_in": "infrared", "gruneisen_parameter": 1.3, "slope_cm-1_per_GPa": 3.1, "kinetic_energy_and_motion": "O 94%; bends MoO₄ groups"}, {"frequency_cm-1": 328, "symmetry": "Bu", "allowed_in": "infrared", "gruneisen_parameter": -0.14, "slope_cm-1_per_GPa": -0.3, "kinetic_energy_and_motion": "O 78%, Mo 16%; bends MoO₄ groups"}, {"frequency_cm-1": 330, "symmetry": "Ag", "allowed_in": "Raman", "gruneisen_parameter": 0.97, "slope_cm-1_per_GPa": 2.4, "kinetic_energy_and_motion": "O 42%, Mo 33%, Ni 24%"}, {"frequency_cm-1": 333, "symmetry": "Au", "allowed_in": "infrared", "gruneisen_parameter": 0.03, "slope_cm-1_per_GPa": 0.1, "kinetic_energy_and_motion": "O 89%; bends MoO₄ groups"}, {"frequency_cm-1": 344, "symmetry": "Bu", "allowed_in": "infrared", "gruneisen_parameter": 0.82, "slope_cm-1_per_GPa": 2.1, "kinetic_energy_and_motion": "O 64%, Mo 25%"}, {"frequency_cm-1": 352, "symmetry": "Ag", "allowed_in": "Raman", "gruneisen_parameter": 1.38, "slope_cm-1_per_GPa": 3.6, "kinetic_energy_and_motion": "O 93%; bends MoO₄ groups"}, {"frequency_cm-1": 364, "symmetry": "Bu", "allowed_in": "infrared", "gruneisen_parameter": 0.61, "slope_cm-1_per_GPa": 1.6, "kinetic_energy_and_motion": "O 78%, Mo 20%; bends MoO₄ groups"}, {"frequency_cm-1": 372, "symmetry": "Bg", "allowed_in": "Raman", "gruneisen_parameter": 0.73, "slope_cm-1_per_GPa": 2.0, "kinetic_energy_and_motion": "O 92%; bends MoO₄ groups"}, {"frequency_cm-1": 372, "symmetry": "Ag", "allowed_in": "Raman", "gruneisen_parameter": 0.27, "slope_cm-1_per_GPa": 0.7, "kinetic_energy_and_motion": "O 93%; bends MoO₄ groups"}, {"frequency_cm-1": 377, "symmetry": "Au", "allowed_in": "infrared", "gruneisen_parameter": 1.08, "slope_cm-1_per_GPa": 3.0, "kinetic_energy_and_motion": "O 98%; bends MoO₄ groups"}, {"frequency_cm-1": 385, "symmetry": "Bu", "allowed_in": "infrared", "gruneisen_parameter": 0.99, "slope_cm-1_per_GPa": 2.8, "kinetic_energy_and_motion": "O 89%; bends MoO₄ groups"}, {"frequency_cm-1": 389, "symmetry": "Bg", "allowed_in": "Raman", "gruneisen_parameter": 0.64, "slope_cm-1_per_GPa": 1.8, "kinetic_energy_and_motion": "O 93%; bends MoO₄ groups"}, {"frequency_cm-1": 392, "symmetry": "Ag", "allowed_in": "Raman", "gruneisen_parameter": 0.18, "slope_cm-1_per_GPa": 0.5, "kinetic_energy_and_motion": "O 87%; bends MoO₄ groups"}, {"frequency_cm-1": 405, "symmetry": "Au", "allowed_in": "infrared", "gruneisen_parameter": 0.5, "slope_cm-1_per_GPa": 1.5, "kinetic_energy_and_motion": "O 89%; bends MoO₄ groups"}, {"frequency_cm-1": 408, "symmetry": "Bu", "allowed_in": "infrared", "gruneisen_parameter": 0.4, "slope_cm-1_per_GPa": 1.2, "kinetic_energy_and_motion": "O 79%, Mo 16%; bends MoO₄ groups"}, {"frequency_cm-1": 408, "symmetry": "Au", "allowed_in": "infrared", "gruneisen_parameter": 0.85, "slope_cm-1_per_GPa": 2.5, "kinetic_energy_and_motion": "O 91%; bends MoO₄ groups"}, {"frequency_cm-1": 410, "symmetry": "Bg", "allowed_in": "Raman", "gruneisen_parameter": 0.95, "slope_cm-1_per_GPa": 2.9, "kinetic_energy_and_motion": "O 93%; bends MoO₄ groups"}, {"frequency_cm-1": 416, "symmetry": "Ag", "allowed_in": "Raman", "gruneisen_parameter": 0.82, "slope_cm-1_per_GPa": 2.5, "kinetic_energy_and_motion": "O 93%; bends MoO₄ groups"}, {"frequency_cm-1": 445, "symmetry": "Bu", "allowed_in": "infrared", "gruneisen_parameter": 0.6, "slope_cm-1_per_GPa": 2.0, "kinetic_energy_and_motion": "O 95%; bends MoO₄ groups"}, {"frequency_cm-1": 450, "symmetry": "Ag", "allowed_in": "Raman", "gruneisen_parameter": 0.56, "slope_cm-1_per_GPa": 1.9, "kinetic_energy_and_motion": "O 95%; bends MoO₄ groups"}, {"frequency_cm-1": 494, "symmetry": "Ag", "allowed_in": "Raman", "gruneisen_parameter": 0.72, "slope_cm-1_per_GPa": 2.6, "kinetic_energy_and_motion": "O 96%; bends MoO₄ groups"}, {"frequency_cm-1": 584, "symmetry": "Bu", "allowed_in": "infrared", "gruneisen_parameter": 1.24, "slope_cm-1_per_GPa": 5.3, "kinetic_energy_and_motion": "O 80%, Mo 19%; stretches Mo–O antisymmetrically"}, {"frequency_cm-1": 616, "symmetry": "Bg", "allowed_in": "Raman", "gruneisen_parameter": 1.28, "slope_cm-1_per_GPa": 5.8, "kinetic_energy_and_motion": "O 88%; stretches Mo–O antisymmetrically"}, {"frequency_cm-1": 640, "symmetry": "Ag", "allowed_in": "Raman", "gruneisen_parameter": 1.12, "slope_cm-1_per_GPa": 5.2, "kinetic_energy_and_motion": "O 88%; stretches Mo–O antisymmetrically"}, {"frequency_cm-1": 678, "symmetry": "Bu", "allowed_in": "infrared", "gruneisen_parameter": 1.11, "slope_cm-1_per_GPa": 5.5, "kinetic_energy_and_motion": "O 94%; stretches Mo–O antisymmetrically"}, {"frequency_cm-1": 700, "symmetry": "Au", "allowed_in": "infrared", "gruneisen_parameter": 0.92, "slope_cm-1_per_GPa": 4.8, "kinetic_energy_and_motion": "O 94%; stretches Mo–O"}, {"frequency_cm-1": 714, "symmetry": "Bu", "allowed_in": "infrared", "gruneisen_parameter": 0.88, "slope_cm-1_per_GPa": 4.6, "kinetic_energy_and_motion": "O 93%; stretches Mo–O"}, {"frequency_cm-1": 714, "symmetry": "Ag", "allowed_in": "Raman", "gruneisen_parameter": 0.81, "slope_cm-1_per_GPa": 4.3, "kinetic_energy_and_motion": "O 93%; stretches Mo–O"}, {"frequency_cm-1": 743, "symmetry": "Ag", "allowed_in": "Raman", "gruneisen_parameter": 0.75, "slope_cm-1_per_GPa": 4.1, "kinetic_energy_and_motion": "O 95%; stretches Mo–O"}, {"frequency_cm-1": 906, "symmetry": "Bg", "allowed_in": "Raman", "gruneisen_parameter": 0.85, "slope_cm-1_per_GPa": 5.7, "kinetic_energy_and_motion": "O 84%, Mo 16%; stretches Mo–O antisymmetrically"}, {"frequency_cm-1": 926, "symmetry": "Bg", "allowed_in": "Raman", "gruneisen_parameter": 0.82, "slope_cm-1_per_GPa": 5.6, "kinetic_energy_and_motion": "O 83%, Mo 17%; stretches Mo–O antisymmetrically"}, {"frequency_cm-1": 941, "symmetry": "Au", "allowed_in": "infrared", "gruneisen_parameter": 0.85, "slope_cm-1_per_GPa": 5.8, "kinetic_energy_and_motion": "O 86%; stretches Mo–O antisymmetrically"}, {"frequency_cm-1": 943, "symmetry": "Bu", "allowed_in": "infrared", "gruneisen_parameter": 0.77, "slope_cm-1_per_GPa": 5.3, "kinetic_energy_and_motion": "O 85%; stretches Mo–O antisymmetrically"}, {"frequency_cm-1": 960, "symmetry": "Au", "allowed_in": "infrared", "gruneisen_parameter": 0.69, "slope_cm-1_per_GPa": 4.9, "kinetic_energy_and_motion": "O 93%; stretches Mo–O"}, {"frequency_cm-1": 966, "symmetry": "Bu", "allowed_in": "infrared", "gruneisen_parameter": 0.74, "slope_cm-1_per_GPa": 5.2, "kinetic_energy_and_motion": "O 93%; stretches Mo–O"}, {"frequency_cm-1": 972, "symmetry": "Ag", "allowed_in": "Raman", "gruneisen_parameter": 0.73, "slope_cm-1_per_GPa": 5.2, "kinetic_energy_and_motion": "O 93%; stretches Mo–O"}, {"frequency_cm-1": 986, "symmetry": "Ag", "allowed_in": "Raman", "gruneisen_parameter": 0.69, "slope_cm-1_per_GPa": 5.0, "kinetic_energy_and_motion": "O 92%; stretches Mo–O"}], "bulk_modulus_GPa": 136, "percent_change_of_axes_for_1_percent_of_volume": {"a": 0.34, "b": 0.4, "c": 0.19}}, "structure": {"cell": {"a": 9.611, "b": 8.794, "c": 7.649, "beta": 114.04}, "sites": [["Ni", "4g", 0, 0.1856, 0], ["Ni", "4i", 0.1852, 0, 0.3426], ["Mo", "4h", 0, 0.2188, 0.5], ["Mo", "4i", 0.2194, 0, 0.8619], ["O", "4i", 0.1504, 0, 0.0604], ["O", "4i", 0.1529, 0, 0.5888], ["O", "8j", 0.0012, 0.1514, 0.7368], ["O", "8j", 0.1559, 0.3381, 0.5793], ["O", "8j", 0.1612, 0.3443, 0.0783]], "relaxed_in": "r²SCAN+U (U = 2.4 eV on Ni and 2.7 eV on Mo)", "starting_structure": "a calculated one from the Materials Project"}, "ground_state": {"method": "r²SCAN+U", "program": "dft", "energy_above_hull_meV_per_atom": 0, "magnetic_order": "ferromagnetic", "kind_of_order_is_decided_in_this_method": false}, "notes_on_the_results": {"notes": ["A separate calculation of its harmonic spectrum, by frozen waves, found no imaginary mode at its own wavevectors.", "The remaining notes are on the crystal's structure and ground state.", "The magnetic order is undecided, since the lowest states are too close to rank with confidence.", "The gap depends on the order: in r²SCAN+U and on the same k-points, another state, with opposed spins and no net moment, has a gap that is 0.14 eV wider."]}, "run_times": {"this_property": ["r²SCAN+U relaxation in a fixed cell, 7 runs (24 atoms, 147 k-points, spin-polarised): from 46 s (3 steps) to 84 s (5 steps) on 16 vCPUs (AMD EPYC), summing to 7.9 min.", "r²SCAN+U finite-difference Γ-point phonons with their ground state, 3 runs (24 atoms, 36 k-points, spin-polarised): 21 to 27 min each on 16 vCPUs (AMD EPYC), summing to 71 min.", "Together these used 21 vCPU-hours."]}}